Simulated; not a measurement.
{"formula": "ErTiGe", "space_group": "P4/nmm", "property": "orbital make-up of the electronic states", "method": {"name": "r²SCAN, with Löwdin's projections of the states", "program": "our DFT code", "known_error": "In our tests on 61 crystals, our DFT code and VASP agreed within 0.05 eV on a centre and 1 point on a share nine times in ten, but another choice of orbitals often changes a share by 10 to 60% of itself, and typically moves a centre by 0.1 eV, or by 0.3 for an early metal's d and 0.7 for a metal's p."}, "notes": ["Our DFT code projects the states on free atoms' orbitals, made orthogonal by Löwdin's method, and our own script averages over energy, so counts and shares are approximate.", "A shell's centre is the mean energy of the middle 80% of its filled states, over all its element's atoms, and its marks are the means around their 10% and 90% points. Its count includes its share of the bonds, so a formally empty shell has one too.", "Energies are from the Fermi level, and states are counted down to −17 eV. A shell may have gaps between its marks, so its centre is a mean and needn't be a level. Weight in a distant band can pull a mark far out, and the centre too.", "Densities of states are of both spins, and are converged to about 5%, except beside narrow peaks and in dips. Those at the Fermi level are averaged over about 0.1 eV, so beside a steep edge they take in its tail.", "The rest of the states lies in shells that aren't named, such as most elements' outer s, or in no orbital, as between the atoms. Most metals' empty p shells aren't projected on, so their neighbours' counts and shares take in part of that weight.", "The d shell of Er is wide enough to take in part of the neighbours' states, so its weight in the filled states and at the Fermi level can be too high.", "The remaining notes are on the crystal's structure and ground state.", "Er is calculated as trivalent, with its 4f electrons held in the core, so their moment and levels are left out. Its PAW file is pslibrary's, regenerated with an added f projector that was set by agreement with VASP.", "r²SCAN can give a metal moments that are too large, or that the real one lacks, and can choose the wrong order."], "caution": "The crystal's structure or ground state is in some doubt; see the notes after the results.", "structure": {"origin_choice": 2, "cell": {"a": 4.015, "c": 7.628}, "sites": [["Er", "2c", 0.25, 0.25, 0.3473], ["Ti", "2a", 0.75, 0.25, 0], ["Ge", "2c", 0.25, 0.25, 0.7535]], "relaxed_in": "r²SCAN", "starting_structure": "a measured one from the Crystallography Open Database"}, "values": {"filled_shells": {"Er 5d": {"electrons_per_atom": 2.1, "centre_eV": -1.99, "lower_mark_eV": -6.7, "upper_mark_eV": -0.4}, "Ti 3d": {"electrons_per_atom": 2.9, "centre_eV": -1.38, "lower_mark_eV": -3.7, "upper_mark_eV": -0.5}, "Ge 4s": {"electrons_per_atom": 1.3, "centre_eV": -8.71, "lower_mark_eV": -9.3, "upper_mark_eV": -7.0}, "Ge 4p": {"electrons_per_atom": 3.3, "centre_eV": -2.5, "lower_mark_eV": -4.1, "upper_mark_eV": -1.1}}, "states_at_the_fermi_level_per_eV_per_atom": 0.39, "mean_states_per_eV_per_atom_in_ranges_from_the_fermi_level": {"−1.5 to 0 eV": 0.74, "−0.3 to 0 eV": 0.39, "0 to 0.3 eV": 0.46, "0 to 1.5 eV": 0.68}, "shares_at_the_fermi_level_percent": {"Er 5d": 44, "Ti 3d": 41, "Ge 4p": 8, "the rest": 6}, "states_at_the_fermi_level_per_eV_per_atom_of_its_element": {"Er 5d": 0.51, "Ti 3d": 0.47, "Ge 4s": 0.005, "Ge 4p": 0.095}}, "ground_state": {"method": "r²SCAN", "program": "our DFT code", "energy_above_hull_meV_per_atom": 0, "magnetic_order_without_4f_moments": "ferromagnetic"}, "notes_on_the_results": {"notes": ["Within 1.5 eV of the Fermi level the density of states, per eV and atom and averaged over about 0.1 eV, is highest (1.77) at −0.75 eV. It stays above half of that from −0.93 to −0.53 eV. Within 1.5 eV of the Fermi level it is lowest (0.33) at −1.30 eV.", "The remaining notes are on the crystal's structure and ground state.", "Learned potentials relaxed some other structures of this formula and put them higher, and DFT didn't calculate them, so one may still be lower."]}, "run_times": {"this_property": ["Our DFT code, r²SCAN single point with density of states (6 atoms, 405 k-points, 2,304-point k-mesh for the density of states, spin-polarised): 22 s on 16 vCPUs (AMD EPYC)."]}}